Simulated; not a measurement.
{"formula": "VWAsP", "space_group": "Pmn2_1", "property": "magnetic moments under pressure", "method": {"name": "r²SCAN, from cells of slightly less and more volume with the shape and atoms relaxed, at 0 K", "program": "dft", "known_error": "In our tests of r²SCAN on three strongly magnetic metals, the net moment's fall with pressure was within 12% of the measured one in two of them, but three times too small in YFe₂, and in 29 crystals whose d ln m/d ln V was 1 or more, another meta-GGA found no magnetic order in half, and typically differed by a factor of two in the rest."}, "notes": ["The values leave out spin–orbit coupling.", "The remaining notes are on the crystal's structure and ground state.", "r²SCAN can give a metal moments that are too large, or that the real one lacks, and can choose the wrong order."], "structure": {"cell": {"a": 3.319, "b": 5.78, "c": 6.253}, "sites": [["V", "2a", 0, 0.2327, 0], ["W", "2a", 0, 0.7556, 0.1238], ["As", "2a", 0, 0.56, 0.7406], ["P", "2a", 0, 0.0524, 0.3865]], "relaxed_in": "r²SCAN", "starting_structure": "a calculated one, made by putting other elements into a structure from the Materials Project or the Crystallography Open Database and relaxing it with the learned potential PET-OMat"}, "values": {"log_moment_slope_with_log_volume": 7.52, "hydrostatic_bulk_modulus_GPa": 154}, "ground_state": {"method": "r²SCAN", "program": "dft", "energy_above_hull_meV_per_atom": 61, "magnetic_order": "antiferromagnetic"}, "notes_on_the_results": {"notes": ["With 2% less and more volume (steps of 0.02 in ln V), and the shape and atoms relaxed, in the same magnetic order, the pressure changes by +3.27 and −2.90 GPa, which is a bulk modulus of 154 GPa. Each 1% of volume changes a by 0.46%, b by 0.33% and c by 0.22%.", "The integral of the spin density's size, which is 0.31 μB per atom, changes by −15.14% when squeezed and by +14.96% when stretched, so d ln m/d ln V is 7.52."]}, "run_times": {"this_property": ["r²SCAN relaxation in a fixed cell, 7 runs (16 atoms, 384 k-points, spin-polarised): from 62 s (3 steps) to 4.9 min (5 steps) on 16 vCPUs, summing to 17 min."]}}